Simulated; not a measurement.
{"property": "energy of a planar fault in a random alloy", "host": "GaSb", "host_structure": "zinc-blende", "alloy": "Ga(1−x)Al(x)Sb at x = 0.5", "fault": "intrinsic stacking fault on (1 1 1)", "series": ["The intrinsic stacking fault on (1 1 1) in zinc-blende Ga(1−x)Al(x)Sb"], "definition": "The energy is the excess over the same cell before it slips, for each unit of area. It's the mean over six planes, each slipped in turn in its three directions, with no atoms changing places, and so with no segregation. The alloy is taken as random, in the host's structure, and needn't be stable so.", "method": "r²SCAN, with plane waves and PAW, in a leaning periodic cell of 144 atoms with no vacuum, and one fault in its 21 Å. The cell is a special quasirandom one of our own making, with as many guests in each plane, annealed so that their pairs, and the changes in those on slipping, are near a random alloy's. Its volume and atoms were relaxed. After each slip the atoms and the cell's height relaxed again. The plane waves faded out smoothly about a cutoff of 360 eV, with Gaussian smearing of 0.02 eV, and energies are taken to zero width. The k-mesh was 2×2×1, shifted off Γ. The DFT code's search for lower electronic states ran on each final structure, and included magnetic ones. HSE06 and PBEsol repeated every slip as single points on r²SCAN's structures, at 300 and 300 eV. The structures were scaled by 0.997 for PBEsol, which brings the pure host to that functional's own volume. There is no spin–orbit coupling, and no vibration or temperature. r²SCAN took 3 such cells, from different seeds, and the energy is their mean. The other methods took the first alone, and add r²SCAN's change from that to the mean. The details below are the first's.", "known_errors": "The changes from the pure host missed their check against six measured alloys, of Cu, Ag, Ni and Ge. All fell, as measured, but five fell too far, and the median error was 91% (19 mJ/m²). In Cu that can take the energy below zero, where the measured ones stay positive. The one semiconductor was GeSi, whose measured change is within its own error. Real alloys needn't be random. Denser k-meshes moved three metallic alloys' energies by about 2 mJ/m² or less, which is up to a third of a small one. Six pure metals in this short cell were within 3 mJ/m² of their own records, which is 16% for Ag. Dilute cells from different seeds can be alike, and then understate the error.", "fault_energy_mJ_per_m2": {"r2SCAN": 36.7, "HSE06": 33.3, "PBEsol": 31.1}, "agreement": "The methods agree on the sign. They span 5.6, or 17% of their mean size.", "by_cell_r2SCAN_mJ_per_m2": [36.7, 36.7, 36.7], "by_slip_mJ_per_m2": {"r2SCAN": [36.3, 36.4, 37.4, 37.0, 36.9, 36.6, 36.2, 36.9, 36.3, 36.4, 36.6, 36.5, 36.8, 36.8, 36.6, 36.6, 36.9, 37.5], "HSE06": [32.9, 33.1, 33.9, 33.5, 33.4, 33.2, 32.9, 33.5, 33.0, 33.1, 33.2, 33.1, 33.4, 33.4, 33.2, 33.2, 33.5, 33.9], "PBEsol": [30.7, 30.8, 31.8, 31.3, 31.2, 31.0, 30.6, 31.3, 30.7, 30.7, 30.9, 30.9, 31.1, 31.2, 31.0, 31.0, 31.3, 31.8]}, "standard_deviation_of_single_slips_r2SCAN_mJ_per_m2": 0.4, "at_the_fault_r2SCAN": {"on_the_coarser_mesh_mJ_per_m2": 36.7, "expansion_along_the_normal_ang": 0.034, "bonds_across_a_plane": {"Al–Sb": {"count": 18.0, "mean_ang": 2.675}, "Ga–Sb": {"count": 18.0, "mean_ang": 2.663}}}, "before_the_slip_r2SCAN": {"a_ang": 6.157, "a_over_the_host's": 1.0039, "bonds_in_the_cell": {"Al–Sb": {"count": 144.0, "mean_ang": 2.672}, "Ga–Sb": {"count": 144.0, "mean_ang": 2.66}}, "mean_bader_charges_e": {"Al": 1.83, "Ga": 0.39, "Sb": -1.11}, "cell_ang": [[13.06, -7.54, 0.0], [0.0, 15.081, 0.0], [0.0, 0.0, 21.327]], "atoms_ang": ["Al 2.180 1.259 0.437", "Ga 4.360 5.025 0.444", "Ga 6.532 1.251 0.434", "Al 8.699 5.026 0.451", "Ga 10.874 1.244 0.444", "Al -0.001 12.569 0.440", "Al 2.177 8.793 0.444", "Al 4.361 -2.508 0.439", "Ga 6.536 8.796 0.446", "Ga 8.707 -2.507 0.447", "Al 10.878 -6.277 0.447", "Ga -0.006 5.034 0.452", "Sb 2.176 1.249 3.110", "Sb 4.367 5.028 3.103", "Sb 6.530 1.243 3.099", "Sb 8.709 5.033 3.122", "Sb 10.879 1.248 3.103", "Sb 0.001 12.580 3.115", "Sb 2.181 8.804 3.114", "Sb 4.352 -2.503 3.115", "Sb 6.540 8.796 3.106", "Sb 8.699 -2.517 3.108", "Sb 10.875 -6.287 3.120", "Sb -0.007 5.028 3.109", "Al 4.357 2.509 3.998", "Ga 6.534 6.288 3.997", "Al 8.700 2.509 3.996", "Ga 10.885 6.288 4.005", "Al -0.004 10.056 3.997", "Ga 2.176 -1.251 4.008", "Al 4.364 10.059 4.005", "Ga 6.528 -1.260 3.999", "Ga 8.704 -5.027 3.995", "Ga 10.875 -1.263 3.983", "Al -0.003 2.509 4.003", "Al 2.182 6.283 3.997", "Sb 4.356 2.515 6.675", "Sb 6.524 6.277 6.659", "Sb 8.694 2.517 6.667", "Sb 10.897 6.293 6.663", "Sb -0.001 10.052 6.668", "Sb 2.178 -1.245 6.665", "Sb 4.364 10.045 6.676", "Sb 6.517 -1.259 6.661", "Sb 8.696 -5.021 6.657", "Sb 10.882 -1.258 6.646", "Sb 0.009 2.516 6.673", "Sb 2.185 6.272 6.673", "Ga 0.009 0.010 7.552", "Ga 2.182 3.763 7.566", "Ga 4.349 0.006 7.547", "Ga 6.524 3.774 7.555", "Al 8.703 -0.004 7.550", "Al 10.879 3.773 7.556", "Al -0.001 7.532 7.555", "Al 2.181 11.313 7.554", "Ga 4.357 7.530 7.550", "Ga 6.529 -3.766 7.551", "Al 8.707 7.540 7.548", "Al 10.880 -3.769 7.553", "Sb -0.001 0.011 10.214", "Sb 2.164 3.768 10.223", "Sb 4.345 0.011 10.207", "Sb 6.544 3.777 10.215", "Sb 8.714 -0.009 10.223", "Sb 10.879 3.762 10.229", "Sb -0.015 7.532 10.228", "Sb 2.175 11.314 10.223", "Sb 4.356 7.538 10.209", "Sb 6.544 -3.760 10.213", "Sb 8.722 7.532 10.223", "Sb 10.877 -3.772 10.230", "Ga 2.172 1.259 11.101", "Al 4.354 5.021 11.102", "Al 6.533 1.258 11.105", "Ga 8.717 5.023 11.113", "Ga 10.875 1.250 11.118", "Al -0.005 12.576 11.114", "Al 2.173 8.792 11.103", "Al 4.357 -2.503 11.105", "Al 6.539 8.798 11.101", "Ga 8.713 -2.510 11.114", "Ga 10.888 -6.283 11.107", "Ga -0.013 5.021 11.112", "Sb 2.188 1.254 13.767", "Sb 4.353 5.009 13.774", "Sb 6.530 1.257 13.781", "Sb 8.719 5.014 13.774", "Sb 10.873 1.256 13.776", "Sb 0.007 12.581 13.783", "Sb 2.180 8.799 13.774", "Sb 4.358 -2.496 13.780", "Sb 6.526 8.794 13.773", "Sb 8.699 -2.505 13.771", "Sb 10.883 -6.296 13.767", "Sb -0.015 5.029 13.771", "Ga 4.358 2.502 14.666", "Al 6.534 6.270 14.662", "Ga 8.701 2.506 14.664", "Ga 10.887 6.279 14.659", "Al -0.001 10.058 14.664", "Ga 2.183 -1.246 14.667", "Al 4.355 10.067 14.670", "Ga 6.532 -1.248 14.670", "Al 8.705 -5.026 14.658", "Ga 10.869 -1.252 14.649", "Al 0.001 2.506 14.657", "Al 2.173 6.279 14.660", "Sb 4.358 2.505 17.325", "Sb 6.533 6.265 17.332", "Sb 8.703 2.507 17.325", "Sb 10.889 6.289 17.321", "Sb 0.011 10.060 17.334", "Sb 2.184 -1.250 17.327", "Sb 4.357 10.064 17.342", "Sb 6.532 -1.258 17.330", "Sb 8.694 -5.019 17.330", "Sb 10.871 -1.249 17.313", "Sb -0.002 2.507 17.331", "Sb 2.175 6.282 17.331", "Ga 0.004 -0.004 18.206", "Al 2.178 3.766 18.225", "Ga 4.362 -0.001 18.207", "Ga 6.529 3.751 18.216", "Ga 8.700 0.000 18.212", "Al 10.886 3.771 18.219", "Al -0.008 7.541 18.217", "Ga 2.183 11.323 18.214", "Al 4.360 7.537 18.224", "Ga 6.528 -3.761 18.226", "Al 8.703 7.542 18.215", "Al 10.876 -3.764 18.219", "Sb -0.003 0.004 20.868", "Sb 2.174 3.785 20.897", "Sb 4.364 0.006 20.867", "Sb 6.522 3.759 20.880", "Sb 8.703 -0.002 20.876", "Sb 10.878 3.758 20.892", "Sb -0.011 7.536 20.889", "Sb 2.180 11.312 20.874", "Sb 4.365 7.535 20.893", "Sb 6.543 -3.774 20.886", "Sb 8.702 7.543 20.883", "Sb 10.883 -3.755 20.893"]}, "run_times": ["r²SCAN relaxation of the perfect crystal, in the DFT code (2 atoms): 9 s on 8 vCPUs (AMD EPYC).", "r²SCAN relaxation and single point of the perfect alloy, in the DFT code, 3 runs (144 atoms): 362 to 1,260 s each on 16 vCPUs (AMD EPYC, AMD EPYC 9755, Intel Xeon).", "r²SCAN relaxation and single point of the alloy, slipped on one plane, in the DFT code, 54 runs (144 atoms): 228 to 1,690 s each on 16 vCPUs (AMD EPYC, AMD EPYC 9755, Intel Xeon).", "HSE06 single points on r²SCAN's structures, in the DFT code (144 atoms): 245 s on one H100.", "PBEsol search for the perfect crystal's volume, in the DFT code (2 atoms): 5 s on 8 vCPUs (AMD EPYC).", "PBEsol single points on r²SCAN's structures, in the DFT code, 19 runs (144 atoms): 57 to 346 s each on 16 vCPUs (AMD EPYC, AMD EPYC 9755, Intel Xeon, Intel Xeon 6975P-C)."]}